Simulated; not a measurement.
{"formula": "Sr2VO(AsO4)2", "space_group": "Cc", "property": "surface energy and band edges", "of": {"face": "(1 0 -1)", "terminations": ["O, with O at 0.08 Å and O at 0.49 Å beneath it as cut", "2 O, with 2 O at 0.53 Å and Sr2VOAs2 at 1.20 Å beneath it as cut"]}, "method": {"name": "r²SCAN+U (U = 1 eV on V) on a slab, with HSE06 for the band edges that are marked so", "program": "dft", "known_error": "Magnets with a gap are untested, and on ten faces of other crystals ionisation energies were on average 0.8 eV too low in r²SCAN and 0.4 eV off in HSE06, and up to 1.7 and 1.1 too low. No slab in those tests had a U."}, "notes": ["The slab was started in the crystal's magnetic order, and no other was tried at the face.", "The band edges are the crystal's own, and leave out the face's states in the gap, which either side may hold.", "The moments are sizes, for each element's outermost atoms, however deep those lie. Each is within a sphere whose radius is about 0.4 of its atom's shortest bond, so a change in that bond at the face changes the value by that alone.", "The slab's two sides differ, so its energy and stress are their means, and any pair of numbers is in the order of the terminations.", "The slab is bare and stoichiometric. A learned potential (PET-OMat) chose its cut and starting positions, from which r²SCAN+U relaxed it, with its middle held. A reconstruction may have been missed.", "The remaining notes are on the crystal's structure and ground state.", "r²SCAN+U can choose the wrong magnetic order, or give one to a crystal that really has none.", "A U can give moments to a compound with one d electron that really has none, as it does the metal SrVO₃, and VO₂, whose ions really pair."], "caution": "Some of these results are doubtful; see the notes after them.", "structure": {"cell": {"a": 7.52, "b": 16.302, "c": 6.883, "beta": 120.27}, "sites": [["Sr", "4a", 0, 0.0447, 0], ["Sr", "4a", 0.0018, 0.3756, 0.4964], ["V", "4a", 0.2239, 0.2447, 0.2221], ["As", "4a", 0.0022, 0.4224, 0], ["As", "4a", 0.002, 0.1623, 0.5014], ["O", "4a", 0.1134, 0.1023, 0.7305], ["O", "4a", 0.1415, 0.3606, 0.2302], ["O", "4a", 0.172, 0.2258, 0.48], ["O", "4a", 0.1715, 0.4812, 0.9773], ["O", "4a", 0.3292, 0.0219, 0.5242], ["O", "4a", 0.3383, 0.2702, 0.0203], ["O", "4a", 0.37, 0.1386, 0.2675], ["O", "4a", 0.3865, 0.3983, 0.774], ["O", "4a", 0.5036, 0.2871, 0.5095]], "relaxed_in": "r²SCAN+U (U = 1 eV on V)", "starting_structure": "a calculated one from the Materials Project", "slab": {"atoms": 168, "thickness_A": 18.6, "surface_cell": {"a": 7.19, "b": 16.3, "gamma": 90.0}}}, "values": {"mean_surface_energy_J_per_m2": 0.62, "ionisation_energy_eV": [5.86, 5.78], "electron_affinity_eV": [4.22, 4.15], "ionisation_energy_hse06_eV": [6.96, 6.89], "electron_affinity_hse06_eV": [3.73, 3.65], "empty_surface_states_below_conduction_bottom_eV": 0.66, "mean_tensile_surface_stress_averaged_over_directions_N_per_m": 1.3, "outer_atoms_move_out_from_slab_middle_A": [{"O": -0.25}, {"O": -0.26}], "moment_within_spheres_of_topmost_atoms_μB": [{"V": 0.74}, {"V": 0.74}], "their_moment_within_spheres_in_the_crystal_μB": [{"V": 0.74}, {"V": 0.74}]}, "ground_state": {"method": "r²SCAN+U", "program": "dft", "energy_above_hull_meV_per_atom": 0, "magnetic_order": "ferromagnetic", "kind_of_order_is_decided_in_this_method": false}, "notes_on_the_results": {"notes": ["Those differ slightly, which adds to the error of any difference between the runs, and can by itself fail a check.", "The surface energy isn't converged with thickness, or else the two slabs' spins or orbitals are in different states: a thinner slab gives 0.67 J/m².", "In HSE06 the crystal and the slab may have their open shells in different states, so its band edges are less sure.", "The cut breaks 10.2 Sr–O (2.53 to 2.63 Å) and 3.4 V–O (2.01 to 2.02 Å) bonds per nm², besides 1.7 Sr–O (3.28 Å) contacts, for the two new faces together.", "In the slab's middle, the orbitals that have a U started from the crystal's own filling. Near its faces they went on from a thinner slab's, which had started from that too. The free atoms were slightly shaken. Some or all of the outer V ions ended in another filling than the crystal's. The outer ions' other fillings weren't searched, and one may lie lower.", "The remaining notes are on the crystal's structure and ground state.", "The magnetic order is undecided, since the lowest states are too close to rank with confidence.", "The gap depends on the order: in r²SCAN+U and on the same k-points, another state, with opposed spins and no net moment, has a gap that is 0.09 eV wider."]}, "run_times": {"this_property": ["The learned potential PET-OMat, first guess at the structure, which DFT may not use (28 atoms): 15 s on 4 vCPUs (AMD EPYC).", "The learned potential PET-OMat, screening and relaxations of candidate slabs, 5 runs: from 89 s (at most 96 atoms, 1 face) to 8.1 min (at most 200 atoms, 7 faces) on 16 vCPUs, summing to 21 min.", "r²SCAN+U single point, 21 runs (spin-polarised): from 9 s (28 atoms, 3×3×3 k-mesh) to 13 min (84 atoms, 56 k-points, cell with vacuum) on 16 vCPUs, summing to 1.7 h.", "r²SCAN+U single point (168 atoms, 32 k-points, spin-polarised, cell with vacuum): 26 min on 32 vCPUs (Intel Xeon).", "r²SCAN+U relaxation in a fixed cell, 9 runs (spin-polarised): from 37 s (28 atoms, 45 k-points, 7 steps) to 54 min (168 atoms, 8 k-points, cell with vacuum, 7 steps) on 16 vCPUs, summing to 74 min.", "r²SCAN+U single point with band energies, 3 runs (spin-polarised): from 11 s (28 atoms, 3×3×3 k-mesh, bands at 1 k-point) to 9.0 min (168 atoms, 8 k-points, bands at 17 k-points, cell with vacuum) on 16 vCPUs, summing to 12 min.", "HSE06 single point with band energies (28 atoms, 3×3×3 k-mesh, bands at 2 k-points, spin-polarised): 61 s on 16 vCPUs (AMD EPYC).", "HSE06 single point (112 atoms, 3 k-points, spin-polarised, cell with vacuum): 4.4 h on 32 vCPUs (Intel Xeon).", "HSE06 single point (56 atoms, 4 k-points, spin-polarised, cell with vacuum): 49 min on 16 vCPUs (Intel Xeon).", "r²SCAN+U single point (84 atoms, 56 k-points, spin-polarised, cell with vacuum): 34 min on 32 vCPUs (Intel Xeon).", "Together these used 241 vCPU-hours.", "These runs were for 5 cuts of its faces together."]}}